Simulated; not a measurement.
{"defect": "a dangling bond on Si, backed by two Si and one O", "passivant": "F", "place": "0.6 Å into the Si from interface 1, the upper (001) face of Si under SiO₂", "stack": "HfO₂/SiO₂ on Si(001) (model 2)", "series": ["one dangling bond's passivants (at H100, a dangling bond on Si, backed by two Si and one O) in a stack of HfO₂/SiO₂ on Si(001) (model 2), by the passivant", "F on the dangling bonds in a stack of HfO₂/SiO₂ on Si(001) (model 2)"], "model": "The clean cell has 289 atoms and is 10.9 × 10.9 Å in the plane. It repeats 16 Å of Si, 6 Å of amorphous SiO₂, 11 Å of amorphous HfO₂ and 6 Å of amorphous SiO₂, with no vacuum. The cell is a periodic stack of 16 Å of Si(001), at its own r²SCAN lattice in the plane, and 11 Å of amorphous HfO₂, of about 9.3 g/cm³, with 6 Å of amorphous SiO₂ between them on each side. The channel's two faces have 24 Si–O and 4 Si–H bonds, and 2 Si–Si between their own atoms. The film has just enough oxygen to close every shell. The learned potentials NEP89 and PET-MAD melted the film and cooled it over about 160 ps, with restraints that kept the faces' chosen bonds, the layers and a small dipole, and kept it from crystallising. It was chosen from several such quenches for a clean gap and a weak field in the channel, in r²SCAN. r²SCAN made and undid 48 defects in it, to let it settle, and relaxed its atoms and its period. A real interface has many local structures, and this is only one model. The disorder of so small a cell leaves a built-in field of about 0.6 V/nm in the film, in HSE06, which shifts its levels with depth.", "method": "Plane-wave PAW DFT in our DFT code, with waves that fade out about a cutoff of 510 eV and end at 561, the one k-point (¼, ¼, ¼) and 0.01 eV of Gaussian smearing. The meta-GGA r²SCAN and the screened hybrid HSE06 each relaxed all the atoms, at a fixed lattice. The learned potential PET-MAD, which knows no charge, relaxed 10 starts of the bare defect and 40 with the passivant, and proposed their forms. Rough neutral single points, and then the relaxed states' orbitals, suggested which charges could be stable with the Fermi level between about -1.6 and 2.7 eV on HSE06's scale below. No charge past ±4 was tried, nor past ±2 in a cell that differs from the clean one only by an O atom or an added H. r²SCAN relaxed the likeliest forms, and any that were built by rule, with the charge +1, 0 or −1 when bare and 0 with the passivant. In each charge that the passivated one held, it also relaxed any new form among the lowest two that another learned potential found from those forms and 32 or more distortions. For the passivated defect that search had two rounds, whose starts and forms are counted together, repeats included. The second had more and other distortions, and handed up to twice as many forms to r²SCAN. HSE06 relaxed the lowest of them, and further starts. Each charge's lowest state was then solved again with a free spin and a search for lower electronic states. A charge counts only if it stays at the defect, and its periodic images are removed by this study's own solution of Komsa and Pasquarello's model for layered dielectrics. The single points are only of the charges that HSE06 holds. So small a cell can't show a shallow level. A layer's band edges are calculated apart, in the same functional on a k-mesh, and lined up by the potential at its inner atoms. They are the bulk material's, and lack a thin layer's confinement, though a monolayer's are those of the lone sheet. A crystal's have r²SCAN's shift from spin–orbit coupling, which nothing else has, and a glass's lie in the tails of its bands. No energy has vibrations or temperature.", "known_errors": "Against 10 measured activation energies of H₂'s reaction with dangling bonds and of the H's loss, with zero-point terms, HSE06 was 0.35 eV off on average (16% of their size). That missed our marks, but beat predicting no change between like cases. The others' mean misses were: HISS 0.36 eV (17%), r²SCAN 0.39 eV (18%). At the Si and Ge of a channel, its barriers counted from H₂ in the gas were on average 0.33 eV too low (21%), and its energies to free an H atom 0.48 eV too high (18%). Some of the measured barriers count from H₂ dissolved in the oxide, which could move that first error by 0.1 eV (6%) either way. Those are all in Si, SiGe, SiC or SiO₂, and no other material's, passivant's or step's energy was checked. r²SCAN's anharmonic X–H stretches were on average 2.6% from 12 measured ones, some of them on free surfaces. That failed our check, as it did no better between like cases than predicting no change. Against 10 measured levels of dangling bonds at Si and SiC under SiO₂, HSE06 was 0.58 eV off on average (28% of the gap). That failed our check, as it did no better between like cases than predicting no change. On Si its +1/0 levels were on average 0.31 eV too low (28%), and its 0/−1 levels 0.13 eV too high (12%). On SiC those of a C adatom over a second-layer C, which may not be the measured centre, were 2.01 eV too high (62%). Against 46 measured levels of main-group defects in bulk crystals, placed in the middle of such stacks' channels, HSE06 gave a value for 43, and was 0.13 eV off on average (7% of the gap). That missed our marks, but beat predicting no change between like cases. Against 24 measured levels of transition metals placed likewise, HSE06 was 0.18 eV off on average (13% of the gap). That passed our check. Against 9 measured levels in insulators, which are less surely assigned, HSE06 gave a value for 7, and was 0.54 eV off on average (8% of the insulator's calculated gap), mostly too low. That missed our marks, but beat predicting no change between like cases. Against 36 measured valence offsets at insulators, HSE06 was 0.73 eV off on average (36% of their size), mostly too low. That missed our marks, but beat predicting no change between like cases. HSE06's isotropic hyperfine couplings were a median of 22% from 9 measured ones. That missed our marks, but beat predicting no change between like cases. This stack's HSE06 barrier for holes from Si into amorphous SiO₂, as a mean over its interfaces, is 0.63 eV (14%) under the median of 4 laboratories' measurements. This stack's HSE06 barrier for holes from amorphous HfO₂ into amorphous SiO₂, as a mean over its interfaces, is 0.32 eV (32%) under the median of 2 laboratories' measurements. This stack's HSE06 barrier for electrons from the valence edge of Si into amorphous SiO₂, as a mean over its interfaces, is 0.60 eV (14%) under the median of 2 laboratories' measurements. A 4×4 k-mesh moved r²SCAN's formation energies of seven defects by up to 0.03 eV (about 1%) in a stack on Si that is 12 Å wide, and a Si vacancy's by 0.18 eV (about 5%) in one of 11 Å. The search for forms had one round unless the method says two, and it can miss a lower one, above all in a glass. After one round, a harder search put some charge over 0.1 eV lower in r²SCAN in 18 of 70 random defects, by 0.55 eV on average (19% of those formation energies) and up to 1.3. After two, a third round did so in 8 of 50 others, by 0.47 eV on average (23% of those formation energies) and up to 1.0. A state with fewer than two unpaired electrons had our DFT code's light search for lower electronic states, and its standard one lowered none of 180 such states. In 139 defects, VASP's r²SCAN levels on the same structures differed by 0.02 eV on average (0.8% of the first layer's HSE06 gap). In 73 cases drawn at random, a wider search from another seed found a passivated form over 0.1 eV lower in r²SCAN for 21, by up to 3.44 eV (74% of its binding energy). In 69 cases, VASP's r²SCAN binding energy on the same structures differed by 0.03 eV on average (0.5%).", "notes": ["The stack was built round an H atom at this site, so a larger passivant may have less room than one that was there as the insulator grew.", "In each charge the search preferred forms in which the passivant stays as a cap on that atom. One with other bonds can be lower.", "The lone interstitial: In HSE06's charge +1 it brings the new bonds Si55–F290 and Si64–F290. In HSE06's charge −1 it brings the new bond Si57–F290.", "With the passivant: No other charge was run, as no form had an orbital at the defect that could take one in that range. This cell can't show a shallow level.", "With the passivant: The defect may have further levels in its own layer's wider gap, since a charge whose orbital lies in the bands of Si can't be kept on it here."], "conventions": "Edges, levels and orbitals count from each functional's own valence edge of Si, where that layer comes nearest to the bare defect, though a lone interstitial inside that layer counts from the edge at its own place. A built-in field makes that edge vary with depth, which moves any energy that changes the charge. A binding energy is what it takes to remove the passivant, and a reaction energy is negative where passivation gives energy off. An energy at an edge or at mid-gap has the Fermi level there in Si, and each defect in its lowest held charge. Atoms keep their numbers in the clean stack, added ones follow those, and z runs across the layers. Each near atom is at its periodic image nearest the defect, so a bond may cross the cell's edge. An IAO charge is an atom's charge in our DFT code's intrinsic atomic orbitals.", "band_edges_eV": {"HSE06": {"Si": {"valence": 0.0, "conduction": 1.13}, "amorphous SiO₂": {"valence": -3.96, "conduction": 3.51}, "amorphous HfO₂": {"valence": -3.33, "conduction": 2.23}}, "HISS": {"Si": {"valence": 0.0, "conduction": 1.41}, "amorphous SiO₂": {"valence": -4.48, "conduction": 4.07}, "amorphous HfO₂": {"valence": -3.78, "conduction": 2.58}}, "TASK": {"Si": {"valence": 0.0, "conduction": 1.0}, "amorphous SiO₂": {"valence": -3.74, "conduction": 4.76}, "amorphous HfO₂": {"valence": -3.06, "conduction": 2.26}}, "r²SCAN": {"Si": {"valence": 0.0, "conduction": 0.76}, "amorphous SiO₂": {"valence": -3.35, "conduction": 3.01}, "amorphous HfO₂": {"valence": -2.78, "conduction": 1.66}}, "G₀W₀ from HSE06, in the bulk crystal, on HSE06's scale, with no like correction to the defect's levels": {"known_error": "G₀W₀'s edges aren't shown to be better than the hybrids'. It has no vertex terms or vibrations, its gap of Si is 1.41 eV, or 26% over the 1.12 measured at room temperature, and a start from r²SCAN made seven crystals' gaps 6 to 15% narrower.", "Si": {"valence": -0.55, "conduction": 0.86}}}, "binding_energy_eV": {"against a free F atom": {"with both in charge 0": {"HSE06": 6.23, "HISS": 6.35, "r²SCAN": 6.35}, "at the valence edge": {"HSE06": 5.98, "HISS": 5.99, "r²SCAN": 6.35}, "at mid-gap": {"HSE06": 6.23, "HISS": 6.35, "r²SCAN": 6.35}, "at the conduction edge": {"HSE06": 6.2, "HISS": 6.35, "r²SCAN": 6.35}}, "against interstitial F, as found at one place 6.6 Å into the Si": {"at the valence edge, where HSE06 gives that the charge +1": {"HSE06": 2.74, "r²SCAN": 3.12}, "at mid-gap, where HSE06 gives that the charge +1": {"HSE06": 3.55, "r²SCAN": 3.49}, "at the conduction edge, where HSE06 gives that the charge −1": {"HSE06": 3.56, "r²SCAN": 3.61}}}, "reaction_energy_at_mid-gap_eV": {"exchanging atoms with F₂ molecules": {"HSE06": -5.45, "HISS": -5.7, "r²SCAN": -5.49}, "from HF, giving off 1/2 H₂": {"HSE06": -2.55, "HISS": -2.66, "r²SCAN": -2.68}}, "effect on the gap of Si": {"bare, it has a deep level in the gap; with the passivant, it is neutral across the gap": ["HSE06", "HISS"], "bare, it is neutral across the gap; with the passivant, it is neutral across the gap": ["r²SCAN"]}, "lowest_held_charges_as_the_Fermi_level_rises_through_that_gap": {"bare": {"HSE06": ["+1", "0", "−1"], "HISS": ["+1", "0"], "TASK": ["0", "−1"], "r²SCAN": ["0"]}, "passivated": {"HSE06": ["0"], "HISS": ["0"], "r²SCAN": ["0"]}}, "charge_transition_levels_eV": {"bare": {"+1/0": {"HSE06": 0.25, "HISS": 0.36, "TASK": -0.15, "r²SCAN": -0.03}, "0/−1": {"HSE06": 1.09, "HISS": 1.45, "TASK": 0.84, "r²SCAN": 0.84}}, "passivated": "No deep level was found."}, "agreement_of_the_functionals": {"spread_of_the_binding_energy_at_mid-gap": "0.12 eV, or 2% of HSE06's binding energy", "all_give_the_reaction_with_the_elements_one_sign": true, "all_give_one_effect_on_the_gap": false}, "bare_at_mid-gap_in_HSE06": [{"charge": "0", "net_spin_moment_mu_B": 1, "atoms": [{"atom": "Si89", "bonds_angstrom": {"O97": 1.653, "Si83": 2.327, "Si86": 2.327}, "bond_angles_degrees": [106.4, 107.6, 110.4], "iao_charge": 0.52, "iao_charge_in_the_clean_stack": 0.68}], "largest_move_of_a_host_atom_angstrom": {"within 5 Å": 0.03, "beyond": 0.01}, "hirshfeld_spins": {"Si89": 0.59}, "hyperfine_couplings_MHz": [{"atom": "Si89", "isotope": "Si-29", "isotropic": -429.7, "principal_values": [-561.2, -365.7, -362.4]}, {"atom": "O97", "isotope": "O-17", "isotropic": -31.9, "principal_values": [-47.2, -24.7, -23.8]}, {"atom": "Si83", "isotope": "Si-29", "isotropic": -30.1, "principal_values": [-45.2, -23.3, -21.8]}, {"atom": "Si86", "isotope": "Si-29", "isotropic": -26.8, "principal_values": [-40.2, -20.9, -19.2]}], "localised_orbitals": [{"eV": -0.19, "spin": "up", "filling": 1.0, "share_on_the_near_atoms": 0.75, "largest_shares": {"Si89": 0.4, "Si83": 0.08, "Si86": 0.07}}, {"eV": 1.51, "spin": "down", "filling": 0.0, "share_on_the_near_atoms": 0.5, "largest_shares": {"Si89": 0.24, "Si83": 0.05, "Si86": 0.05}}], "included_correction_for_periodic_images_eV": 0.0}], "passivated_in_HSE06": [{"charge": "0", "net_spin_moment_mu_B": 0, "atoms": [{"atom": "F290", "bonds_angstrom": {"Si89": 1.6}, "iao_charge": -0.54}, {"atom": "Si89", "bonds_angstrom": {"F290": 1.6, "O97": 1.634, "Si83": 2.325, "Si86": 2.326}, "bond_angles_degrees": [106.3, 107.1, 108.3, 111.1, 111.9, 111.9], "iao_charge": 1.14, "iao_charge_in_the_clean_stack": 0.68}], "new_bonds_angstrom": {"Si89–F290": 1.6}, "largest_move_of_a_host_atom_angstrom": {"within 5 Å": 0.05, "beyond": 0.01}, "included_correction_for_periodic_images_eV": 0.0, "near_atoms_angstrom": {"Si89": [-0.35, -0.34, -0.64], "F290": [0.35, 0.34, 0.64], "O97": [-1.45, -1.39, -0.05], "Si83": [1.17, -1.52, -1.94], "Si86": [-1.51, 1.22, -1.91], "O105": [-2.94, 1.93, 0.92], "Si96": [-2.71, -2.4, -0.34], "Si94": [-2.62, 2.7, -0.47], "Si92": [2.71, -2.7, -0.65], "O103": [1.98, -3.4, 0.62], "O98": [3.78, -1.57, -0.13], "Si73": [-0.08, 2.55, -3.21], "Si74": [2.49, -0.09, -3.27], "O221": [-0.08, -3.5, 2.2], "O99": [-1.58, 3.9, -0.12], "Si75": [-0.25, -2.92, -3.17], "Si78": [-2.96, -0.12, -3.19], "O107": [-3.41, -2.53, 1.16], "O101": [3.7, 2.73, 0.97]}}], "binding_energy_in_a_second_code_eV": {"about": "r²SCAN single points on the same structures, against a free F atom, with both cells in charge 0 and no correction for their images.", "VASP 6.6.1": 6.33, "our DFT code": 6.35}, "run_times": ["r²SCAN relaxation in our DFT code, 31 runs (288 to 290 atoms): 183 to 983 s each on 16 vCPUs (AMD EPYC, Intel Xeon, Intel Xeon 6975P-C).", "search of the defect's forms with the learned potential PET-MAD, 5 runs (288 to 290 atoms): 207 to 405 s each on 16 vCPUs (AMD EPYC, Intel Xeon).", "r²SCAN single point with a search for lower states in our DFT code, 7 runs (288 to 290 atoms): 187 to 774 s each on 32 vCPUs (AMD EPYC, AMD EPYC 9755, Intel Xeon).", "r²SCAN rough single points on the proposed forms in our DFT code, 11 runs (288 to 290 atoms): 108 to 862 s each on 16 vCPUs (AMD EPYC, Intel Xeon).", "HSE06 relaxation in our DFT code, 6 runs (289 to 290 atoms): 621 to 4,828 s each on 32 vCPUs (AMD EPYC, Intel Xeon).", "HSE06 single point with a search for lower states in our DFT code, 4 runs (288 to 289 atoms): 62 to 81 s each on one H200.", "HSE06 relaxation in our DFT code, 3 runs (288 atoms): 29 to 49 s each on one H200.", "HISS single point with a search for lower states in our DFT code, 4 runs (288 to 289 atoms): 92 to 122 s each on one H200.", "TASK single point with a search for lower states in our DFT code, 4 runs (288 to 289 atoms): 193 to 374 s each on 32 vCPUs (AMD EPYC).", "relaxations with a learned potential, and not DFT, 6 runs (289 to 290 atoms): 7 to 12 s each on one shared H100.", "HSE06 single point with a search for lower states in our DFT code (289 atoms): 2,448 s on 60 vCPUs (Intel Xeon).", "HISS single point with a search for lower states in our DFT code (289 atoms): 97 s on one H100.", "HSE06 relaxation in our DFT code (290 atoms): 39 s on one H100.", "HSE06 single point with a search for lower states in our DFT code, 3 runs (290 atoms): 68 to 77 s each on one H100."]}